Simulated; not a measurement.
{"material": "perovskite BaTiO₃ with 7 Zr for Ti in 8 formula units, with its cations in a quasi-random order, stress-free", "wanted": "its permittivity, soft modes and gap, as a capacitor's dielectric", "series": ["perovskite ATiO₃ with 7 Zr for Ti in 8 formula units, with its cations in a quasi-random order, stress-free: A changes", "perovskite BaTiO₃ with n times 1 Zr for Ti, with its cations in a quasi-random order, stress-free: the share changes", "perovskite BaTiO₃ with 7 M for Ti in 8 formula units, with its cations in a quasi-random order, stress-free: M changes"], "method": "Plane-wave PAW DFT in VASP 6.6.1 (a patched build, r10 and r13), at 0 K and without spin, in a neutral periodic cell, Ba₈TiZr₇O₂₄. It has a cutoff of 600 eV, mostly the GW potentials, a correction for Pulay stress, and 8 k-points, moved a quarter of a step off Γ. Its cations' order is the one in that cell whose pair correlations are nearest to a random alloy's. The learned potential PET-MAD searched for distortions from 34 shaken starts, and PBEsol relaxed its lowest minimum. Each functional relaxed the atoms and the lattice itself, and went on downhill wherever a vibration at Γ was unstable, alone or with a strain, whose stiffness was taken from the learned potential. So only distortions with this cell's period were tried. Force constants are by central differences: along all 117 directions in PBEsol, and along the soft and polar ones (21 in r²SCAN+rVV10 and 23 in the LDA) in the others, with PBEsol's between the rest. Optical permittivities and Born charges are by perturbation theory, which VASP doesn't have for meta-GGAs. So each permittivity that is labelled r²SCAN+rVV10 has that functional's structure and forces, but PBEsol's optical part and Born charges on that structure. For fields of 1 MV/cm, the atoms are relaxed at fixed strain under the field's forces on their zero-field Born charges, with the symmetry that the field leaves. Gaps are on a finer mesh through Γ. A hybrid's is for the r²SCAN+rVV10 structure, as PBEsol's gap there plus the hybrid's change from it on a coarse mesh. The dielectric-dependent hybrid is PBE0 with its share of exact exchange set to 1 over PBEsol's mean optical permittivity there. In PBEsol and the LDA the force constants and the relaxations in a field have a real-space grid twice as fine as the structure's, since the force on Zr is sensitive to it.", "definitions": "Permittivities are relative and at fixed strain, for one domain with classical ions at 0 K, and have no part from moving walls, hopping defects or carriers. a, b and c are the conventional axes of the ideal perovskite structure, as this cell deforms them. Where it shears them, values along a, b and c are along the three perpendicular directions that lie nearest to them. A mean is a third of the trace. A numerical range is for every force constant being 0.1 eV/Å² stiffer or softer, and a permittivity is given as over a value where a direction that carries a dipole is too flat to resolve. The permittivity between two fields is the change in electric displacement over the change in field, each applied to the relaxed cell. An axis's soft mode is the lowest transverse vibration that gives at least a tenth of the ions' permittivity along it, or else the one that gives most. Where several give about a tenth, a slight change in the forces can change which that is. A negative frequency is an imaginary one. A polar distortion is one that allows a polarisation which the ions on their ideal sites wouldn't, and may be only a dopant's off-centring. Shifts are from the nearest ideal sites, less the anions' mean shift. Their polarisation has no part from the electrons, and includes that of the atoms that move around a dopant or vacancy, which isn't ferroelectricity. Space groups hold within 0.012 Å, and coordinations are Hoppe's effective ones. A cell's framework is the bonds of the cations on Ti's sites, up to 1.3 times each one's mean length. The cell counts as its phase while it keeps most of the ideal framework's bonds, gains few others, and keeps roughly its shape, so it may be tilted, distorted, or rebuilt around a dopant.", "known_errors": ["Against measurements, where the first method is judged by marks that were set beforehand. In these checks alone, a cell with any polar distortion counts as having a 1/ε of 0, since none of the measured crystals is ferroelectric.", "1/ε of zirconates, hafnates, scandates and like perovskites at room temperature, in r²SCAN+rVV10, PBEsol and the LDA: 22 values are off by a mean 10%, 13% and 11%, or with signs −2.5%, −8% and −2.3% (mark 20%). That passes.", "1/ε between undoped oxides or their axes, in r²SCAN+rVV10, PBEsol and the LDA: 20 changes are off by 23%, 24% and 26% of their mean size (mark 50%); the sign is right in 20, 20 and 20 of 20 (mark 80%). That passes. Scored again afterwards, with each polar cell's own permittivity: 20 changes are off by 24%, 26% and 26% of their mean size; the sign is right in 20, 19 and 20 of 20.", "1/ε with doping or alloying, in rutile, perovskites and MgO, where Al in rutile has only a sign, in r²SCAN+rVV10, PBEsol and the LDA: 7 changes are off by 132%, 122% and 136% of their mean size (mark 50%); the sign is right in 8, 5 and 7 of 10 (mark 80%). That misses. Scored again afterwards, with each polar cell's own permittivity: 7 changes are off by 62%, 72% and 63% of their mean size; the sign is right in 8, 6 and 7 of 10.", "The permittivity in a field has no check against measurements for such oxides.", "Undoped oxides' soft modes at room temperature, in r²SCAN+rVV10, PBEsol and the LDA: 11 values are off by a mean 17%, 27% and 15%, or with signs −14%, −27% and −9% (mark 15%). That misses.", "Undoped oxides' lattice constants at room temperature, in r²SCAN+rVV10, PBEsol and the LDA: 12 values are off by a mean 0.2%, 0.3% and 1.2%, or with signs −0.2%, −0.3% and −1.2% (mark 0.5%). That passes.", "Undoped oxides' optical permittivity, which for the first method is PBEsol's on its structure, in r²SCAN+rVV10, PBEsol and the LDA: 7 values are off by a mean 15%, 16% and 15%, or with signs 15%, 16% and 15% (mark 10%). That misses.", "Undoped oxides' gaps, mostly optical ones, in HSE06, the dielectric-dependent hybrid, r²SCAN+rVV10, PBEsol and the LDA: 18 values are off by a mean 8%, 6%, 29%, 42% and 40%, or with signs −2.6%, 3.0%, −29%, −42% and −40% (mark 10%); 11 changes are off by 38%, 20%, 38%, 48% and 43% of their mean size (mark 50%); the sign is right in 10, 11, 10, 9 and 10 of 11 (mark 80%). That passes.", "A ferroelectric cell's permittivity is that of one frozen domain. So a dopant or strain that makes it more polar can lower it here, and yet raise it at room temperature, by bringing the Curie point nearer. No such permittivity has a check against measurements.", "A finer k-mesh moved a soft mode's force constant by up to 0.1 eV/Å² in rutile, anatase and SrTiO₃, which is about 3% of a permittivity of 100, and 30% of one of 1,000. Equivalent axes can differ by as much. Four cases were repeated whole on finer meshes, which moved their gaps by under 1%.", "In the first 63 repeats in Quantum ESPRESSO, with other potentials, PBEsol's 1/ε differed by a median 3%. Soft crystals differed more: KTaO₃'s permittivity was about 330 here and 2,500 there, and BaO's 109 and 75.", "A doped cell is one arrangement, and not an average over them. So the arrangement, and the cell's shape, can decide the sign of a change, and of a trend with the share.", "The learned potential slightly favours polar forms. Of the first 135 cells that were searched again from another seed, two ended lower, by 1 and 4 meV per formula unit. "], "doubts": ["Some of these results are doubtful; see the notes after them."], "static_permittivity_along_a_b_c": {"r²SCAN+rVV10": [131, 136, 134], "PBEsol": [160, 141, 131], "LDA": [241, 241, 241]}, "mean_static_permittivity": {"r²SCAN+rVV10": 134, "PBEsol": 144, "LDA": 241}, "principal_static_permittivities": {"r²SCAN+rVV10": [107, 144, 151], "PBEsol": [108, 142, 182], "LDA": [207, 207, 309]}, "optical_permittivity_along_a_b_c": {"PBEsol on the r²SCAN+rVV10 structure": [5.09, 5.09, 5.09], "PBEsol": [5.1, 5.1, 5.1], "LDA": [5.1, 5.1, 5.1]}, "along a (the most polarisable axis in PBEsol)": {"static_permittivity's_numerical_range": {"r²SCAN+rVV10": [117, 150], "PBEsol": [136, 198], "LDA": [192, 331]}, "permittivity_between_fields_of_±1_MV_per_cm": {"r²SCAN+rVV10": 99.4, "PBEsol": 112, "LDA": 93.8}, "polarisation_gained_in_each_field_uC_per_cm2": {"r²SCAN+rVV10": [5.9, 11.54], "PBEsol": [7.1, 12.58], "LDA": [8.21, 8.21]}, "energy_stored_in_each_field_J_per_cm3": {"r²SCAN+rVV10": [2.57, 2.57], "PBEsol": [3.16, 2.74], "LDA": [3.22, 3.22]}}, "soft_mode_along_a_b_c_per_cm": {"r²SCAN+rVV10": [67, 65, 65], "PBEsol": [62, 62, 62], "LDA": [45, 45, 45]}, "its_share_of_the_ions'_permittivity": {"r²SCAN+rVV10": [0.56, 0.56, 0.33], "PBEsol": [0.63, 0.21, 0.1], "LDA": [0.4, 0.4, 0.4]}, "the_cell's_lowest_and_highest_optical_vibration_per_cm": {"PBEsol": [28, 799]}, "gap_eV": {"r²SCAN+rVV10": 3.22, "PBEsol": 2.82, "LDA": 2.8, "HSE06": 4.32, "dielectric-dependent hybrid": 4.57}, "dielectric-dependent_hybrid's_share_of_exact_exchange": 0.196, "space_group": {"r²SCAN+rVV10": "P1, with a polar distortion", "PBEsol": "P1, with a polar distortion", "LDA": "R-3"}, "a_b_c_A": {"r²SCAN+rVV10": [4.17, 4.17, 4.17], "PBEsol": [4.154, 4.155, 4.155], "LDA": [4.121, 4.121, 4.121]}, "angles_deg": {"r²SCAN+rVV10": [90.0, 90.0, 90.0], "PBEsol": [90.0, 90.1, 90.1], "LDA": [90.1, 90.1, 90.1]}, "volume_per_formula_unit_A3": {"r²SCAN+rVV10": 72.52, "PBEsol": 71.71, "LDA": 70.0}, "mean_polar_shift_of_Ti_along_a_b_c_A": {"r²SCAN+rVV10": [0.04, -0.04, -0.039], "PBEsol": [0.04, -0.045, -0.043], "LDA": [0.0, 0.0, 0.0]}, "polarisation_of_the_ions'_shifts_by_formal_charges_uC_per_cm2": {"r²SCAN+rVV10": 3.2, "PBEsol": 3.5, "LDA": 0.0}, "mean_angle_at_the_anions_that_join_octahedra_deg": {"r²SCAN+rVV10": 178.3, "PBEsol": 172.9, "LDA": 171.7}, "what_explains_them_in_r²SCAN+rVV10": {"by_element": {"Ba": {"mean_bond_A": 2.947, "shortest_bond_A": 2.894, "coordination": 12.0, "largest_shift_A": 0.06, "mean_PBEsol_born_charge_along_a_b_c_e": [2.75, 2.75, 2.75]}, "Zr": {"mean_bond_A": 2.093, "shortest_bond_A": 2.074, "coordination": 6.0, "largest_shift_A": 0.04, "mean_PBEsol_born_charge_along_a_b_c_e": [6.19, 6.2, 6.19]}, "Ti": {"mean_bond_A": 2.004, "shortest_bond_A": 1.958, "coordination": 5.9, "largest_shift_A": 0.07, "mean_PBEsol_born_charge_along_a_b_c_e": [6.25, 6.26, 6.25]}, "O": {"largest_shift_A": 0.09, "mean_PBEsol_born_charge_along_a_b_c_e": [-2.98, -2.98, -2.98]}}, "framework's_bonds": {"ideal": 48, "lost": 0, "new": 0}, "valence_edge": {"over_the_mean_potential_at_the_oxygen_cores_eV": 121.74, "elements'_shares": {"O": 0.99}}, "conduction_edge": {"over_the_mean_potential_at_the_oxygen_cores_eV": 124.97, "elements'_shares": {"Ti": 0.64, "Zr": 0.28, "O": 0.06}}}, "changes": {"from": "perovskite BaTiO₃, stress-free", "1000 over the mean static permittivity": {"r²SCAN+rVV10": -13.0, "PBEsol": -11.0, "LDA": -7.0, "methods_agree_on_the_sign": "yes"}, "the permittivity between fields of ±1 MV/cm along the most polarisable axis": {"r²SCAN+rVV10": 46.0, "PBEsol": 45.6, "LDA": -165.2, "methods_agree_on_the_sign": "no"}, "the gap, in eV": {"r²SCAN+rVV10": 0.47, "PBEsol": 0.5, "LDA": 0.67, "HSE06": 0.45, "dielectric-dependent hybrid": 0.69, "methods_agree_on_the_sign": "yes"}}, "r²SCAN+rVV10_structure": {"cell_A": [[8.34, 0.0, 0.0], [0.0, 8.34, 0.0], [0.0, 0.0, 8.34]], "fractional_positions": {"Ba": "0.0036 0.9964 0.9964; 0.0035 0.9965 0.5021; 0.0035 0.5021 0.9965; 0.0033 0.5018 0.5019; 0.4980 0.9965 0.9966; 0.4981 0.9967 0.5019; 0.4982 0.5019 0.9966; 0.4984 0.5016 0.5016", "Zr": "0.2503 0.2500 0.2500; 0.2502 0.2465 0.7498; 0.2502 0.7498 0.2465; 0.7505 0.2495 0.2495; 0.7500 0.2500 0.7497; 0.7501 0.7497 0.2500; 0.7536 0.7498 0.7498", "Ti": "0.2542 0.7459 0.7459", "O": "0.2517 0.2513 0.9992; 0.0009 0.2521 0.2480; 0.2479 0.9992 0.2524; 0.2480 0.2524 0.5012; 0.0008 0.2512 0.7520; 0.2500 0.9938 0.7501; 0.2489 0.7510 0.9938; 0.0008 0.7482 0.2525; 0.2518 0.5012 0.2513; 0.2500 0.7501 0.5112; 0.0062 0.7512 0.7500; 0.2489 0.5111 0.7510; 0.7481 0.2517 0.9991; 0.4996 0.2479 0.2519; 0.7521 0.9991 0.2482; 0.7520 0.2483 0.5004; 0.4988 0.2525 0.7483; 0.7474 0.9992 0.7517; 0.7487 0.7485 0.9992; 0.4988 0.7521 0.2512; 0.7479 0.5004 0.2517; 0.7475 0.7517 0.5012; 0.4888 0.7500 0.7511; 0.7489 0.5012 0.7485"}}, "notes_on_the_results": {"doubts": ["In the LDA a vibration that carries a dipole is so soft that the static permittivity along a (the most polarisable axis in PBEsol) is uncertain by more than 20%.", "The cell has a polar distortion in r²SCAN+rVV10 and PBEsol but not in the LDA, so their static permittivities lie on opposite sides of a polar instability.", "In r²SCAN+rVV10 and PBEsol a field of 1 MV/cm seems to switch the cell to another polarisation or form, which may even lie slightly lower, so the permittivity between the fields includes that jump, and may not be reversible.", "In r²SCAN+rVV10 and PBEsol the cell is polar, so its permittivity may be a frozen ferroelectric's, and far from that at room temperature.", "In r²SCAN+rVV10 and PBEsol a vibration is so flat that the space group, and the directions of any tilts or polarisation, aren't settled."]}, "run_times": ["a search with the learned potential PET-MAD, 3 runs (20 to 40 atoms): 70 to 192 s each on 16 vCPUs (AMD EPYC, Intel Xeon).", "PBEsol relaxation in VASP, 4 runs (40 atoms): 221 to 1,297 s each on 32 vCPUs (AMD EPYC).", "PBEsol forces on displaced atoms in VASP, 26 runs (40 atoms): 1,582 to 5,655 s each on 32 vCPUs (AMD EPYC, Intel Xeon).", "r²SCAN+rVV10 relaxation in VASP, 4 runs (40 atoms): 994 to 2,274 s each on 32 vCPUs (AMD EPYC).", "PBEsol permittivity and Born charges by perturbation theory in VASP, 2 runs (40 atoms): 2,459 to 3,078 s each on 32 vCPUs (AMD EPYC).", "r²SCAN+rVV10 forces on displaced atoms in VASP, 8 runs (40 atoms): 1,015 to 1,935 s each on 32 vCPUs (AMD EPYC, Intel Xeon).", "LDA relaxation in VASP (40 atoms): 451 s on 32 vCPUs (AMD EPYC).", "LDA forces on displaced atoms in VASP, 3 runs (40 atoms): 345 to 1,718 s each on 32 vCPUs (AMD EPYC, Intel Xeon).", "r²SCAN+rVV10 relaxation under constant forces in VASP, 7 runs (40 atoms): 802 to 2,557 s each on 32 vCPUs (AMD EPYC, Intel Xeon).", "r²SCAN+rVV10 levels on a fine mesh in VASP (40 atoms): 1,212 s on 32 vCPUs (AMD EPYC).", "PBEsol relaxation under constant forces in VASP, 3 runs (40 atoms): 1,036 to 1,259 s each on 32 vCPUs (Intel Xeon).", "PBEsol levels on a fine mesh in VASP, 2 runs (40 atoms): 704 to 706 s each on 32 vCPUs (AMD EPYC).", "LDA permittivity and Born charges by perturbation theory in VASP (40 atoms): 2,318 s on 32 vCPUs (AMD EPYC).", "LDA relaxation under constant forces in VASP, 2 runs (40 atoms): 519 to 1,311 s each on 32 vCPUs (AMD EPYC, Intel Xeon).", "LDA levels on a fine mesh in VASP (40 atoms): 804 s on 32 vCPUs (AMD EPYC).", "HSE06 single point in VASP, 3 runs (20 to 40 atoms): 317 to 1,042 s each on 32 vCPUs (AMD EPYC).", "dielectric-dependent hybrid single point in VASP (40 atoms): 946 s on 32 vCPUs (AMD EPYC).", "PBEsol relaxation in VASP, 8 runs (20 atoms): 161 to 1,376 s each on 16 vCPUs (AMD EPYC, Intel Xeon).", "PBEsol forces on displaced atoms in VASP, 3 runs (20 atoms): 767 to 1,087 s each on 16 vCPUs (AMD EPYC).", "r²SCAN+rVV10 relaxation in VASP, 3 runs (20 atoms): 628 to 1,271 s each on 16 vCPUs (AMD EPYC, Intel Xeon).", "PBEsol permittivity and Born charges by perturbation theory in VASP, 2 runs (20 atoms): 784 to 1,120 s each on 16 vCPUs (AMD EPYC, Intel Xeon).", "r²SCAN+rVV10 forces on displaced atoms in VASP, 4 runs (20 atoms): 716 to 1,099 s each on 16 vCPUs (AMD EPYC).", "LDA relaxation in VASP, 2 runs (20 atoms): 174 to 296 s each on 16 vCPUs (AMD EPYC, Intel Xeon).", "LDA forces on displaced atoms in VASP, 2 runs (20 atoms): 508 to 547 s each on 16 vCPUs (AMD EPYC).", "PBEsol levels on a fine mesh in VASP, 2 runs (20 atoms): 147 to 291 s each on 16 vCPUs (AMD EPYC, Intel Xeon)."]}